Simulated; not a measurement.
{"formula": "HoBi2O4Br", "space_group": "P4/mmm", "property": "lattice thermal conductivity", "of": {"temperature_K": 600}, "method": {"name": "the phonons' Boltzmann equation with three-phonon, four-phonon and isotope scattering, and wave-like tunnelling between branches, on forces from r²SCAN", "program": "Our DFT code, phono3py 4.13 and FourPhonon 1.3, with our own scripts for the force constants", "known_error": "In our test of r²SCAN near 300 K on 7 crystals with such strongly damped phonons, it was typically a factor of 1.4 from the measured value, and mostly too low."}, "notes": ["The conductivity is a mean over directions, for the perfect lattice as it is at 0 K, whether or not that survives to this temperature.", "The force constants were fitted to the forces in 90 randomly displaced supercells, with Born charges found by perturbation theory in our DFT code with r²SCAN.", "The strongest bonds set the cubic forces' share, which says little of a loosely held atom.", "The carriers' medians are weighted by the heat that each mode carries, and that of the free path needn't be the product of the other two. These medians follow whichever modes still carry the heat, so more scattering can raise them.", "The carriers' speed along a direction is only its part that way, and the figures that name no direction are of the mean.", "Branches are counted from the lowest at each wavevector.", "The phonons' mesh has 1,125 wavevectors, and a listed mode's share of the heat is that of all its equivalent wavevectors together. The modes nearest Γ also stand for the longer waves that the mesh misses, so their shares, and those of the lowest frequencies, depend on the mesh. The four-phonon rates are sampled at random, so the lifetime and share of a mode that is scattered mostly that way can be far off.", "Tunnelling between branches is in the conductivity, and is left out of the shares of the heat and of the medians.", "The 4f levels of Ho, which scatter phonons and hold heat in a real crystal, are left out.", "Wavevectors q are in the reciprocal axes of the conventional cell.", "The vibrations are calculated without spin–orbit coupling, which can shift them with such heavy atoms.", "Our tests of these vibrations against measurement had no crystal with a partly filled 4f shell in the core.", "The remaining notes are on the crystal's structure and ground state.", "Ho is calculated as trivalent, with its 4f electrons held in the core, so their moment and levels are left out. Its PAW file is pslibrary's, regenerated with an added f projector that was set by agreement with VASP.", "The gap in r²SCAN is typically 20 to 30% too narrow, by our tests.", "With spin–orbit coupling a gap in r²SCAN is usually too narrow, so it needn't be nearer the real one than the gap without.", "The ground state's values with spin–orbit coupling are our DFT code's without it, plus the changes that VASP finds in r²SCAN, since our DFT code can't add it with our PAW files that hold 4f electrons in the core."], "caution": "Some of these results are doubtful; see the notes after them.", "values": {"conductivity_W_per_m_K": 3.2, "conductivity_by_axis_W_per_m_K": {"a": 4.5, "b": 4.5, "c": 0.77}, "isotopically_pure_conductivity_W_per_m_K": 3.2, "conductivity_in_100_nm_grains_W_per_m_K": 2.7, "conductivity_by_axis_within_one_100_nm_grain_W_per_m_K": {"a": 3.7, "b": 3.7, "c": 0.59}, "frequency_below_which_heat_is_carried_in_100_nm_grains_cm-1": {"50%": 64, "90%": 330}, "percent_of_heat_by_the_lowest_three_branches_in_100_nm_grains": 57, "lattice_thermal_diffusivity_mm2_per_s": 1.4, "isochoric_heat_capacity_MJ_per_m3_K": 2.3, "heat_carriers": {"median_free_path_nm": 15, "median_speed_km_per_s": 2.1, "median_lifetime_ps": 6.8, "percent_of_heat_capacity_that_carries_half_the_heat": 2.2}, "heat_carriers_along_the_best_direction": {"median_speed_km_per_s": 2.0, "median_lifetime_ps": 6.7, "percent_of_heat_capacity_that_carries_half_the_heat": 1.5}, "heat_carriers_along_the_worst_direction": {"median_speed_km_per_s": 1.4, "median_lifetime_ps": 20, "percent_of_heat_capacity_that_carries_half_the_heat": 0.13}, "frequency_below_which_heat_is_carried_cm-1": {"50%": 58, "90%": 315}, "percent_of_heat_by_frequency_cm-1": {"0 to 50": 45, "50 to 100": 31, "100 to 150": 7, "150 to 200": 1, "200 to 250": 1, "250 to 300": 3, "300 to 350": 6, "350 to 400": 3, "over 400": 3}, "percent_of_heat_by_branch": {"1": 19, "2": 27, "3": 19, "4": 4, "5": 4, "6": 2, "7 to 24": 26}, "modes_that_carry_the_most_heat": [{"branch": 2, "at": "q = (1/15, 0, 0)", "equivalent_wavevectors": 4, "frequency_cm-1": 18, "speed_km_per_s": 3.0, "lifetime_ps": 57, "percent_of_heat": 3.1}, {"branch": 3, "at": "q = (1/15, 0, 0)", "equivalent_wavevectors": 4, "frequency_cm-1": 26, "speed_km_per_s": 4.4, "lifetime_ps": 24, "percent_of_heat": 2.8}, {"branch": 3, "at": "q = (1/15, 1/15, 1/5)", "equivalent_wavevectors": 8, "frequency_cm-1": 42, "speed_km_per_s": 4.1, "lifetime_ps": 13, "percent_of_heat": 2.3}, {"branch": 1, "at": "q = (1/15, 0, 1/5)", "equivalent_wavevectors": 8, "frequency_cm-1": 20, "speed_km_per_s": 2.0, "lifetime_ps": 43, "percent_of_heat": 2.2}, {"branch": 2, "at": "q = (2/15, 1/15, 1/5)", "equivalent_wavevectors": 16, "frequency_cm-1": 33, "speed_km_per_s": 2.5, "lifetime_ps": 18, "percent_of_heat": 2.0}, {"branch": 3, "at": "q = (1/15, 0, 1/5)", "equivalent_wavevectors": 8, "frequency_cm-1": 30, "speed_km_per_s": 3.4, "lifetime_ps": 14, "percent_of_heat": 1.9}, {"branch": 3, "at": "q = (2/15, 1/15, 1/5)", "equivalent_wavevectors": 16, "frequency_cm-1": 59, "speed_km_per_s": 3.5, "lifetime_ps": 6.9, "percent_of_heat": 1.6}, {"branch": 2, "at": "q = (2/15, 1/15, 0)", "equivalent_wavevectors": 8, "frequency_cm-1": 31, "speed_km_per_s": 2.7, "lifetime_ps": 22, "percent_of_heat": 1.5}], "heat_capacity_weighted_anharmonic_linewidth_percent_of_frequency": 6.3, "cubic_forces_at_classical_thermal_displacements_percent_of_harmonic": 21, "four_phonon_percent_of_heat_carrying_phonons_scattering": 16, "tunnelling_percent_of_conductivity": 10}, "structure": {"cell": {"a": 3.867, "c": 9.248}, "sites": [["Ho", "1a", 0, 0, 0], ["Bi", "2h", 0.5, 0.5, 0.2671], ["O", "4i", 0, 0.5, 0.1473], ["Br", "1b", 0, 0, 0.5]], "relaxed_in": "r²SCAN", "starting_structure": "a measured one from the Crystallography Open Database"}, "ground_state": {"method": "r²SCAN", "program": "our DFT code", "energy_above_hull_meV_per_atom": 0, "magnetic_order_without_4f_moments": "none"}, "notes_on_the_results": {"notes": ["The conductivity would be 25% higher without four-phonon scattering, and unchanged in the relaxation-time approximation.", "Our own correction for the longest sound waves, which phono3py's mesh samples poorly, gives 7% of the conductivity.", "The grains' walls are taken to scatter every phonon. The conductivity in grains includes 0.32 W/(m K) of tunnelling, which was calculated again with the walls' scattering added to the modes' widths. The values by axis within one grain include tunnelling.", "Tunnelling isn't calculated again for the mean values without four-phonon scattering and with one isotope of each element, but is held at 0.31 W/(m K).", "By the fitted force constants, the lowest optical mode at Γ is 59 cm⁻¹, moving the atoms mostly perpendicular to c, with 96% of its kinetic energy on Bi; and the lowest mode of the waves that double the cell, at Z, is 23 cm⁻¹, moving the atoms mostly perpendicular to c, with 67% of its kinetic energy on Bi and 25% on Ho. Under 40 cm⁻¹ the fit can be off by tens of cm⁻¹, and can hide a weak instability. A mode can be low because its atoms are heavy, so these shares needn't show which atom is held most loosely.", "At 600 K its phonons are strongly damped. Heat then also shifts their frequencies, which is left out, and can change the value by a third or more.", "A separate calculation of its harmonic spectrum, by frozen waves, found no imaginary mode at its own wavevectors.", "The remaining notes are on the crystal's structure and ground state.", "The ground state's band edges weren't searched for again with spin–orbit coupling, so its gap with that may be too wide."]}, "run_times": {"this_property": ["Drawing of randomly displaced supercells: 2 s on 4 vCPUs (AMD EPYC).", "Our DFT code, r²SCAN single point, 64 runs: from 13 s (24 atoms, 12 k-points) to 32 s (40 atoms, 2×2×2 k-mesh) on 4 vCPUs (AMD EPYC), summing to 25 min.", "Our DFT code, r²SCAN single point, 30 runs: from 8 s (40 atoms, 10 k-points) to 22 s (40 atoms, 3×3×3 k-mesh) on 16 vCPUs (AMD EPYC), summing to 6.0 min.", "Our DFT code, r²SCAN DFPT permittivity and Born charges with their ground state (8 atoms, 100 k-points, 400-point k-mesh for the field's response in a reduced basis, 1,176-point k-mesh for the sum of the electric susceptibility): 1.7 min on 4 vCPUs (AMD EPYC).", "phono3py and FourPhonon, phonon Boltzmann transport with three-phonon scattering and randomly sampled four-phonon processes, after a fit of force constants to given forces (8 atoms, 1,125 three-phonon q-points): 2.3 min on 16 vCPUs (AMD EPYC).", "Together these used 4.0 vCPU-hours."]}}